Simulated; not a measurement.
{"formula": "Sr5(BO3)3Br", "space_group": "C222_1", "property": "phonon spectrum", "method": {"name": "harmonic phonons by finite displacements in r²SCAN", "program": "Our DFT code for the forces and phonopy 4.13 for the interpolation, with our own scripts for the force constants and sums", "known_error": "In our tests of r²SCAN, 11 of 136 crystals with a measured structure had an imaginary mode, and in 7 crystals whose lowest mode was at 20i to 73i cm⁻¹, VASP's lay within 9 cm⁻¹ of it."}, "notes": ["The LO–TO splitting is from Born charges and ε∞ found by perturbation theory in our DFT code with r²SCAN.", "The optical frequencies at Γ are without the shift of the longitudinal modes.", "The zone's boundary is listed only where a wave doubles the cell.", "A negative frequency is an imaginary one.", "Wavevectors q are in the reciprocal axes of the conventional cell. After ≡ comes the shortest equivalent one.", "The remaining notes are on the crystal's structure and ground state.", "The gap in r²SCAN is typically 20 to 30% too narrow, by our tests."], "caution": "Some of these results are doubtful; see the notes after them.", "structure": {"cell": {"a": 10.052, "b": 14.142, "c": 7.584}, "sites": [["Sr", "4a", 0.2423, 0, 0], ["Sr", "4b", 0, 0.3631, 0.25], ["Sr", "4b", 0, 0.6355, 0.25], ["Sr", "8c", 0.1375, 0.1305, 0.4282], ["B", "4a", 0.627, 0, 0], ["B", "8c", 0.1947, 0.2113, 0.0278], ["O", "4a", 0.4887, 0, 0], ["O", "8c", 0.1174, 0.1469, 0.1166], ["O", "8c", 0.1429, 0.2988, 0.986], ["O", "8c", 0.1738, 0.3112, 0.4856], ["O", "8c", 0.1918, 0.498, 0.8399], ["Br", "4b", 0, 0.9378, 0.25]], "relaxed_in": "r²SCAN", "starting_structure": "a calculated one from the Materials Project"}, "values": {"has_imaginary_modes": null, "highest_frequency_cm-1": 1354, "optical_frequencies_at_gamma_cm-1": [57, 64, 68, 78, 81, 82, 84, 85, 92, 92, 95, 95, 98, 102, 104, 110, 110, 118, 123, 124, 132, 133, 140, 141, 147, 149, 152, 154, 156, 158, 164, 166, 169, 170, 174, 176, 181, 183, 184, 191, 193, 195, 200, 201, 203, 205, 214, 221, 221, 221, 224, 227, 231, 234, 241, 245, 245, 252, 257, 259, 259, 260, 287, 297, 301, 314, 319, 334, 340, 577, 581, 583, 584, 585, 593, 596, 596, 598, 599, 602, 605, 748, 748, 756, 758, 765, 767, 913, 914, 915, 916, 918, 923, 1189, 1195, 1205, 1216, 1245, 1250, 1261, 1272, 1274, 1278, 1293, 1304], "highest_longitudinal_frequency_at_gamma_cm-1": 1354, "frequencies_at_zone_boundary_cm-1": {"q = (1/2, 1/2, 0)": [12, 44, 52, 54, 58, 73, 81, 85, 86, 88, 94, 95, 96, 98, 99, 102, 106, 108, 109, 111, 114, 117, 126, 128, 129, 133, 134, 135, 143, 148, 155, 159, 162, 164, 164, 169, 172, 173, 176, 182, 183, 188, 189, 191, 194, 200, 202, 206, 209, 210, 218, 218, 226, 231, 238, 238, 240, 242, 247, 249, 253, 256, 272, 274, 277, 289, 298, 310, 322, 322, 336, 342, 578, 581, 582, 583, 587, 591, 594, 598, 598, 602, 602, 604, 748, 748, 757, 757, 766, 771, 914, 914, 915, 916, 918, 923, 1196, 1198, 1210, 1233, 1247, 1250, 1268, 1270, 1275, 1276, 1310, 1327], "q = (1, 0, 0) ≡ (0, 1, 0)": [42, 50, 51, 53, 63, 68, 76, 82, 82, 85, 89, 89, 96, 96, 96, 97, 101, 111, 113, 115, 117, 123, 126, 130, 132, 135, 137, 139, 143, 149, 154, 155, 156, 162, 165, 168, 171, 176, 178, 179, 181, 182, 188, 193, 201, 202, 202, 208, 210, 212, 215, 220, 221, 222, 234, 238, 242, 248, 248, 251, 256, 262, 277, 278, 280, 290, 293, 300, 318, 319, 336, 340, 578, 580, 581, 586, 591, 591, 592, 598, 598, 598, 602, 605, 748, 749, 755, 760, 766, 774, 913, 914, 916, 916, 919, 924, 1192, 1199, 1203, 1206, 1251, 1263, 1265, 1274, 1276, 1279, 1287, 1351], "q = (1, 0, 1/2) ≡ (0, 1, 1/2)": [50, 50, 65, 65, 76, 76, 79, 79, 84, 84, 88, 88, 96, 96, 107, 107, 110, 110, 113, 113, 127, 127, 132, 132, 133, 133, 136, 136, 141, 141, 157, 157, 160, 160, 167, 167, 170, 170, 185, 185, 188, 188, 192, 192, 196, 196, 201, 201, 209, 209, 217, 217, 222, 222, 234, 234, 240, 240, 246, 246, 263, 263, 276, 276, 286, 286, 291, 291, 323, 323, 342, 342, 576, 576, 586, 586, 590, 590, 596, 596, 601, 601, 602, 602, 752, 752, 754, 754, 770, 770, 915, 915, 915, 915, 920, 920, 1196, 1196, 1214, 1214, 1235, 1235, 1269, 1269, 1287, 1287, 1314, 1314], "q = (0, 0, 1/2)": [52, 52, 55, 55, 71, 71, 82, 82, 86, 86, 95, 95, 100, 100, 109, 109, 111, 111, 113, 113, 117, 117, 124, 124, 129, 129, 140, 140, 143, 143, 154, 154, 165, 165, 169, 169, 176, 176, 179, 179, 186, 186, 190, 190, 196, 196, 203, 203, 211, 211, 215, 215, 225, 225, 232, 232, 238, 238, 246, 246, 256, 256, 267, 267, 285, 285, 298, 298, 323, 323, 353, 353, 578, 578, 584, 584, 593, 593, 595, 595, 596, 596, 604, 604, 752, 752, 758, 758, 766, 766, 914, 914, 915, 915, 920, 920, 1192, 1192, 1223, 1223, 1229, 1229, 1278, 1278, 1284, 1284, 1307, 1307], "q = (1/2, 1/2, 1/2)": [54, 54, 68, 68, 75, 75, 79, 79, 87, 87, 93, 93, 98, 98, 105, 105, 110, 110, 115, 115, 122, 122, 127, 127, 131, 131, 144, 144, 145, 145, 155, 155, 156, 156, 167, 167, 173, 173, 179, 179, 185, 185, 190, 190, 193, 193, 203, 203, 212, 212, 214, 214, 225, 225, 236, 236, 239, 239, 247, 247, 258, 258, 272, 272, 290, 290, 293, 293, 325, 325, 344, 344, 577, 577, 585, 585, 590, 590, 595, 595, 599, 599, 604, 604, 752, 752, 755, 755, 768, 768, 914, 914, 916, 916, 920, 920, 1205, 1205, 1216, 1216, 1226, 1226, 1273, 1273, 1291, 1291, 1307, 1307]}, "dispersion_cm-1": {"(ζ, 0, 0)": {"ζ = 0": [0, 0, 0, 57, 64, 68, 78, 81, 82, 84, 85, 92, 92, 95, 95, 100, 102, 106, "…", 1272, 1274, 1293, 1304, 1310], "ζ = 5/12*": [-13, 34, 45, 58, 65, 69, 77, 82, 88, 89, 91, 92, 95, 97, 97, "…", 1271, 1276, 1288, 1299, 1323], "ζ = 1/2": [-12, 40, 48, 57, 65, 69, 79, 83, 88, 89, 92, 95, 96, 98, 99, "…", 1270, 1276, 1287, 1296, 1328], "ζ = 1": [42, 51, 51, 53, 63, 69, 76, 82, 82, 85, 89, 89, 96, 96, 96, 97, "…", 1274, 1276, 1279, 1287, 1351]}, "(0, ζ, 0)": {"ζ = 0": [0, 0, 0, 64, 65, 68, 78, 81, 82, 84, 87, 92, 93, 95, 95, 98, 102, "…", 1272, 1278, 1279, 1293, 1354], "ζ = 1/2*": [28, 30, 52, 56, 65, 70, 77, 79, 82, 85, 88, 88, 91, 94, 97, "…", 1268, 1277, 1279, 1291, 1353], "ζ = 1": [42, 51, 51, 53, 63, 69, 76, 82, 82, 85, 89, 89, 96, 96, 96, 97, "…", 1274, 1276, 1279, 1287, 1351]}, "(0, 0, ζ)": {"ζ = 0": [0, 0, 0, 57, 65, 68, 78, 81, 82, 84, 85, 92, 95, 95, 98, 99, 102, "…", 1274, 1278, 1293, 1304, 1309], "ζ = 1/4*": [24, 28, 54, 67, 69, 74, 76, 79, 86, 86, 88, 90, 95, 96, 100, "…", 1275, 1283, 1290, 1304, 1309], "ζ = 1/2": [52, 52, 55, 55, 71, 71, 82, 82, 86, 86, 95, 95, 100, 100, 109, 109, 111, 111, 113, 113, 117, 117, 124, 124, 129, 129, 140, 140, 143, 143, "…", 1223, 1223, 1229, 1229, 1278, 1278, 1284, 1284, 1307, 1307]}}, "density_of_states": {"bin_width_cm-1": 100, "percent_of_modes": [13, 29, 20, 4, 0, 9, 2, 6, 0, 6, 0, 1, 8, 1], "percent_imaginary": "<0.1"}, "mean_frequency_cm-1": null, "zero_point_energy_meV_per_atom": null, "vibrational_entropy_J_per_K_mol_atoms": null, "isochoric_heat_capacity_J_per_K_mol_atoms": null}, "ground_state": {"method": "r²SCAN", "program": "our DFT code", "energy_above_hull_meV_per_atom": 10, "magnetic_order": "none"}, "notes_on_the_results": {"notes": ["The force constants are from frozen waves at 6 distinct wavevectors, on a superlattice that is at least 15 Å across. One more wave was calculated, where the interpolation was imaginary.", "It isn't settled whether any mode is imaginary. The lowest calculated mode is 12i cm⁻¹ at q = (1/2, 0, 0). That mode's stiffness is within the calculation's noise of zero. It has 45% of its kinetic energy on Sr, 39% on O and 15% on Br. O moves furthest.", "The sums over the modes don't count as values, since they need every mode to be real, which is in doubt. With every imaginary mode taken as a real one of the same size, the sums over the zone give a mean frequency of 414 cm⁻¹, a zero-point energy of 77.1 meV per atom, and at 298 K an entropy of 22.9 and a heat capacity of 18.1 J/(K·mol of atoms). The lowest gap in the spectrum runs from 365 to 575 cm⁻¹.", "The dispersion's lines are in the reciprocal axes of the conventional cell, and run from Γ up to the wave that doubles the primitive cell. A point with * is interpolated, which is least sure for the lowest branches, and can make a real mode imaginary. At ζ = 0 the longitudinal modes have their shift for that direction. A mode with * that lies below the lowest calculated one may be the interpolation's own error. Here the interpolation may well make the lowest modes too soft. Only the lowest and the highest modes are listed, and … stands for the rest."]}, "run_times": {"this_property": ["Our DFT code, r²SCAN single point, 2 runs (36 atoms): 32 s (24 k-points) and 47 s (32 k-points) on 4 vCPUs (AMD EPYC).", "Our DFT code, r²SCAN single point, 281 runs: from 15 s (36 atoms, 32 k-points) to 76 s (144 atoms, 6 k-points) on 16 vCPUs (AMD EPYC), summing to 2.6 h.", "Our DFT code, r²SCAN DFPT permittivity and Born charges with their ground state (36 atoms, 3×3×3 k-mesh, further k-points of its own for the field's response): 36 s on 16 vCPUs (AMD EPYC).", "phonopy, phonon spectrum and thermal properties from given force constants (36 atoms): 9 s on 4 vCPUs (AMD EPYC).", "phonopy, phonon density of states from given force constants (36 atoms): 3 s on 4 vCPUs (AMD EPYC).", "phonopy, phonon dispersion from given force constants (36 atoms): 2 s on 4 vCPUs (AMD EPYC).", "Together these used 42 vCPU-hours."]}}